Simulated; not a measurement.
{"material": "AgZn on ZnO(0001)", "family": "contacts to zinc oxide and gallium oxide", "design": {"semiconductor": "ZnO", "face": "(0001)", "contact": "AgZn"}, "name": "AgZn on ZnO(0001)", "semiconductor": "ZnO", "semiconductor_face": "(0001)", "contact": "AgZn", "contact_structure": "relaxed from COD 9008800", "contact_space_group": "Pm-3m", "spin": "none, so any magnetic order is left out", "terminating_element": null, "segregated_element": null, "method": "Periodic cells of alternating semiconductor and contact, each with two interfaces and its own orientation of the contact, which takes the strain. The learned potential PET-MAD chose each cell's endings and arrangement. Our DFT code then relaxed all but the semiconductor's middle in r²SCAN (PAW, 480 eV). A barrier joins r²SCAN's Fermi level to the bulk's HSE06 band edges through the electrostatic potential in that middle, with spin–orbit coupling in the valence edge. It is the named face's, and the interface energy is the mean of that face's and the opposite one's. The interface energy is against the bulk semiconductor and the strained contact, whose strain energy is the learned potential's, at the chemical potentials given, which are in the middle of any range that is left free, and against the pure element for any added atoms. That with no reservoir has each cell at the potentials that favour it least, of those that the two crystals allow. A relaxation has settled once its forces are under 0.12 eV/Å and the next step promises under 0.03 eV, or once they are under 0.35 eV/Å and two steps have gained under 0.03 eV.", "check_against_measurements": {"summary": "This method failed its comparison with measurements on such contacts. Against published electron barriers of 28 contacts on ZnO and β-Ga₂O₃, it was 0.57 eV off (root mean square), and 0.28 eV too low on average. The difference between two contacts was 0.75 eV off, which is worse than the 0.25 eV of predicting none, as it makes barriers vary with the metal far more than measured ones do. Compounds and interface energies are unchecked. That comparison came before the search was made to favour stoichiometric faces, and a rerun of most of its cases was still worse than predicting none. The calculated gaps of ZnO and β-Ga₂O₃ are only 2.50 and 4.19 eV, against a measured 3.35 (as quoted in Allen's thesis, University of Canterbury, 2008) and 4.88 (as quoted by Mock et al., Physical Review B 96, 245205, 2017), so hole barriers are probably too low. So these values are this method's, and aren't known to be a real contact's.", "properties": {}}, "notes": ["with one cell, the barrier is that of the arrangement found, and another search could give a different one", "on this polar face the barrier is rough, as the potential's slope in the semiconductor's middle is followed in a straight line to the face", "every interface is clean and at 0 K; the search lets the outer 3 to 4 Å of each crystal mix, which for a reactive metal can take up most or all of the contact, as that may be only 11 Å thick", "the search is short and can miss the lowest arrangement, and the barriers have no image lowering or band bending", "the k-mesh is shifted to leave out the zone's centre, so states at a band's very edge aren't sampled; a negative barrier means that the Fermi level lies in the band, and its size is rough", "VASP supplied the band edges' small steps from the k-mesh to the true extrema, and the spin–orbit shift", "in choosing the cells, any more or less O than a stoichiometric face has was priced at whichever end of the semiconductor's range of chemical potentials favours it least", "the search could add or remove outer atoms, so the element that meets the contact needn't be the one that usually ends this face"], "caution": "Some of these results are doubtful; see the notes after them.", "electron_barrier_eV": -0.14, "hole_barrier_eV": 2.63, "hse06_band_gap_eV": 2.5, "interface_energy_J_per_m2": 1.13, "interface_energy_with_no_reservoir_J_per_m2": 1.15, "values_are": "means over the cells", "cells_without_a_result": 0, "barrier_standard_error_eV": 0.27, "barrier_standard_error_is": "from the 0.27 eV by which such a contact's cells usually scatter", "chemical_potentials_against_the_elements_eV": {"Zn": -0.03, "O": -3.24, "Ag": -0.03}, "cells": [{"contact_face": "(111)", "contact_strains_percent": [-3.5, -3.5], "area_angstrom2": 63.6, "formula": "Ag23O62Zn89", "electron_barrier_eV": -0.14, "hole_barrier_eV": 2.63, "interface_energy_J_per_m2": 1.13, "rough_electron_barrier_at_the_opposite_face_eV": 0.31, "k_mesh": [4, 4, 1], "largest_force_eV_per_angstrom": 0.07, "relaxation_settled": true, "thickest_mixed_layer_angstrom": 0.5, "contact_atoms": 50, "contact_atoms_over_3.6_angstrom_from_the_semiconductors": 30, "structure_from_the_learned_potential": {"lattice_angstrom": [[-1.619, 8.415, 0.0], [-6.478, -5.61, 0.0], [2.17, 3.125, 36.228]], "species": ["Ag", "Ag", "Ag", "Zn", "Zn", "Zn", "Ag", "Ag", "Ag", "Ag", "Zn", "Zn", "Zn", "Zn", "O", "O", "O", "O", "O", "O", "O", "Zn", "Zn", "Zn", "Zn", "Zn", "Zn", "Zn", "O", "O", "O", "O", "O", "O", "O", "Zn", "Zn", "Zn", "Zn", "Zn", "Zn", "Zn", "O", "O", "O", "O", "O", "O", "O", "Zn", "Zn", "Zn", "Zn", "Zn", "Zn", "Zn", "O", "O", "O", "O", "O", "O", "O", "Zn", "Zn", "Zn", "Zn", "Zn", "Zn", "Zn", "O", "O", "O", "O", "O", "O", "O", "Zn", "Zn", "Zn", "Zn", "Zn", "Zn", "Zn", "O", "O", "O", "O", "O", "O", "O", "Zn", "Zn", "Zn", "Zn", "Zn", "Zn", "Zn", "O", "O", "O", "O", "O", "O", "O", "Zn", "Zn", "Zn", "Zn", "Zn", "Zn", "Zn", "Zn", "Zn", "Zn", "Zn", "O", "O", "O", "O", "O", "O", "O", "Zn", "Zn", "Zn", "Zn", "Zn", "Zn", "O", "O", "Zn", "O", "O", "O", "O", "Zn", "Zn", "Zn", "Ag", "Zn", "Zn", "Zn", "Zn", "Ag", "Ag", "Ag", "Zn", "Ag", "Zn", "Zn", "Ag", "Ag", "Ag", "Zn", "Zn", "Zn", "Zn", "Ag", "Ag", "Ag", "Ag", "Zn", "Zn", "Zn", "Zn", "Ag", "Ag", "Ag", "Ag", "Zn", "Zn", "Zn", "Zn"], "cartesian_positions_angstrom": [[-3.437, 2.717, -14.737], [-2.89, -1.944, -14.592], [-5.097, -4.247, -14.83], [-5.548, -1.27, -14.559], [-5.832, 1.382, -14.551], [-1.614, 0.652, -14.709], [-1.823, 5.177, -14.475], [-3.729, 0.307, -13.066], [-1.035, 2.761, -13.092], [-1.5, 7.936, -13.047], [-5.055, 2.857, -12.662], [-4.688, -2.74, -12.662], [-3.276, 5.717, -12.507], [-6.534, -0.078, -12.562], [-3.266, 0.015, -10.804], [-1.589, 2.809, -10.827], [-4.88, 2.832, -10.756], [-1.611, 8.38, -10.794], [-4.835, -2.804, -10.75], [-3.251, 5.613, -10.633], [-6.484, -0.015, -10.668], [-3.193, 1.875, -10.206], [-6.498, -3.782, -10.188], [-1.642, -0.848, -10.135], [-1.624, 4.598, -10.077], [-6.51, 1.882, -10.079], [-4.81, -0.92, -10.085], [-4.876, 4.665, -10.031], [-3.235, 1.877, -8.209], [-6.474, -3.743, -8.196], [-1.622, -0.918, -8.161], [-1.624, 4.672, -8.124], [-6.469, 1.871, -8.128], [-4.856, -0.939, -8.131], [-4.862, 4.674, -8.098], [-1.618, 2.785, -7.524], [-0.002, 0.01, -7.514], [-3.237, 0.02, -7.517], [-3.234, 5.635, -7.504], [-6.479, -0.004, -7.498], [-4.836, 2.788, -7.499], [-4.883, -2.81, -7.497], [-4.863, -2.804, -5.531], [-6.478, 0.001, -5.531], [-3.239, 0.006, -5.546], [-4.854, 2.803, -5.533], [0.0, 0.004, -5.543], [-1.62, 2.802, -5.551], [-3.238, 5.615, -5.534], [-6.482, -3.74, -4.899], [-1.622, 4.67, -4.905], [-4.856, -0.932, -4.902], [-6.48, 1.872, -4.903], [-1.62, -0.931, -4.903], [-3.236, 1.87, -4.899], [-4.858, 4.676, -4.905], [-6.478, -3.74, -2.929], [-1.619, 4.675, -2.929], [-4.858, -0.935, -2.929], [-6.478, 1.87, -2.929], [-1.619, -0.935, -2.929], [-3.239, 1.87, -2.929], [-4.858, 4.675, -2.929], [-4.858, -2.805, -2.296], [-6.478, 0.0, -2.296], [-3.239, 0.0, -2.296], [-4.858, 2.805, -2.296], [0.0, 0.0, -2.296], [-1.619, 2.805, -2.296], [-3.239, 5.61, -2.296], [-4.858, -2.805, -0.316], [-6.478, 0.0, -0.316], [-3.239, 0.0, -0.316], [-4.858, 2.805, -0.316], [0.0, 0.0, -0.316], [-1.619, 2.805, -0.316], [-3.239, 5.61, -0.316], [-6.478, -3.74, 0.316], [-1.619, 4.675, 0.316], [-4.858, -0.935, 0.316], [-6.478, 1.87, 0.316], [-1.619, -0.935, 0.316], [-3.239, 1.87, 0.316], [-4.858, 4.675, 0.316], [-6.478, -3.74, 2.296], [-1.619, 4.675, 2.296], [-4.858, -0.935, 2.296], [-6.478, 1.87, 2.296], [-1.619, -0.935, 2.296], [-3.239, 1.87, 2.296], [-4.858, 4.675, 2.296], [-4.858, -2.805, 2.929], [-6.478, 0.0, 2.929], [-3.239, 0.0, 2.929], [-4.858, 2.805, 2.929], [0.0, 0.0, 2.929], [-1.619, 2.805, 2.929], [-3.239, 5.61, 2.929], [-4.854, -2.808, 4.917], [-6.478, 0.006, 4.92], [-3.242, 0.012, 4.93], [-4.848, 2.804, 4.92], [0.004, -0.009, 4.912], [-1.633, 2.804, 4.926], [-3.249, 5.61, 4.917], [-6.48, -3.747, 5.495], [-1.625, 4.682, 5.505], [-4.862, -0.94, 5.512], [-6.469, 1.878, 5.519], [-1.62, -0.934, 5.509], [-3.246, 1.873, 5.554], [-4.86, 4.665, 5.528], [-4.877, 2.812, 8.25], [-6.48, 0.025, 8.082], [-1.578, 2.834, 8.069], [-3.248, -0.046, 8.081], [-1.616, -0.935, 7.505], [-4.859, 4.648, 7.529], [-6.485, -3.758, 7.485], [-1.626, 4.705, 7.506], [-4.877, -0.96, 7.517], [-3.25, 1.873, 7.586], [-6.459, 1.9, 7.515], [-4.876, -2.839, 8.098], [-3.254, 5.618, 8.106], [-0.006, -0.002, 8.121], [-1.659, 4.763, 10.742], [-4.961, -1.038, 10.697], [-3.347, 1.964, 10.313], [-4.877, -2.908, 10.094], [-3.325, 5.633, 10.106], [-6.275, 2.035, 10.663], [-8.051, 2.774, 10.108], [-1.592, 2.862, 10.074], [-6.483, 0.094, 10.084], [-3.288, -0.028, 10.106], [-4.878, 4.516, 10.656], [-6.517, -3.783, 10.877], [-1.599, -0.925, 10.831], [-4.378, 2.732, 12.556], [-6.569, 0.3, 12.746], [-3.646, 0.02, 12.587], [-1.539, 3.156, 12.852], [-6.739, 3.513, 13.113], [-2.809, 5.489, 13.136], [-5.301, -2.039, 13.229], [-1.223, 0.603, 13.071], [-5.115, 4.867, 14.614], [-4.857, 0.793, 14.72], [-1.406, 7.271, 14.646], [-0.787, 4.717, 14.99], [-3.111, 3.12, 15.056], [-2.558, -1.068, 14.876], [-6.337, -3.858, 15.356], [-2.899, 5.463, 16.435], [-5.946, 2.721, 16.05], [-2.304, 1.108, 16.505], [-5.039, -1.567, 16.026], [-4.857, 0.7, 17.477], [-1.139, 3.463, 17.301], [-5.612, 4.886, 17.396], [-1.912, 7.895, 17.194], [-3.704, 3.075, 17.788], [-7.281, 0.174, 18.665], [-2.881, -1.151, 17.646], [-6.451, -3.958, 18.957], [-5.316, -1.596, 18.914], [-2.606, 0.989, 19.274], [-6.128, 2.64, 18.973], [-3.381, 5.362, 19.188], [-5.154, 0.55, 20.399], [-1.723, 3.418, 20.077], [-5.807, 4.954, 20.362], [-2.22, 7.677, 19.849]]}, "structure_relaxed_in_r2scan": {"lattice_angstrom": [[-1.619, 8.415, 0.0], [-6.478, -5.61, 0.0], [2.205, 3.173, 36.264]], "species": ["Ag", "Ag", "Ag", "Zn", "Zn", "Zn", "Ag", "Ag", "Ag", "Ag", "Zn", "Zn", "Zn", "Zn", "O", "O", "O", "O", "O", "O", "O", "Zn", "Zn", "Zn", "Zn", "Zn", "Zn", "Zn", "O", "O", "O", "O", "O", "O", "O", "Zn", "Zn", "Zn", "Zn", "Zn", "Zn", "Zn", "O", "O", "O", "O", "O", "O", "O", "Zn", "Zn", "Zn", "Zn", "Zn", "Zn", "Zn", "O", "O", "O", "O", "O", "O", "O", "Zn", "Zn", "Zn", "Zn", "Zn", "Zn", "Zn", "O", "O", "O", "O", "O", "O", "O", "Zn", "Zn", "Zn", "Zn", "Zn", "Zn", "Zn", "O", "O", "O", "O", "O", "O", "O", "Zn", "Zn", "Zn", "Zn", "Zn", "Zn", "Zn", "O", "O", "O", "O", "O", "O", "O", "Zn", "Zn", "Zn", "Zn", "Zn", "Zn", "Zn", "Zn", "Zn", "Zn", "Zn", "O", "O", "O", "O", "O", "O", "O", "Zn", "Zn", "Zn", "Zn", "Zn", "Zn", "O", "O", "Zn", "O", "O", "O", "O", "Zn", "Zn", "Zn", "Ag", "Zn", "Zn", "Zn", "Zn", "Ag", "Ag", "Ag", "Zn", "Ag", "Zn", "Zn", "Ag", "Ag", "Ag", "Zn", "Zn", "Zn", "Zn", "Ag", "Ag", "Ag", "Ag", "Zn", "Zn", "Zn", "Zn", "Ag", "Ag", "Ag", "Ag", "Zn", "Zn", "Zn", "Zn"], "cartesian_positions_angstrom": [[-3.436, 2.755, -14.683], [-2.887, -1.935, -14.59], [-5.084, -4.257, -14.812], [-5.556, -1.299, -14.573], [-5.808, 1.386, -14.537], [-1.636, 0.668, -14.72], [-1.822, 5.153, -14.466], [-3.718, 0.31, -13.098], [-0.982, 2.731, -13.104], [-1.56, 7.863, -13.095], [-5.119, 2.83, -12.643], [-4.596, -2.633, -12.642], [-3.298, 5.697, -12.51], [-6.528, -0.089, -12.574], [-3.27, 0.018, -10.77], [-1.583, 2.809, -10.804], [-4.881, 2.836, -10.74], [-1.611, 8.376, -10.781], [-4.835, -2.8, -10.732], [-3.25, 5.611, -10.618], [-6.482, -0.018, -10.67], [-3.191, 1.878, -10.216], [-6.493, -3.785, -10.2], [-1.642, -0.848, -10.144], [-1.623, 4.602, -10.08], [-6.514, 1.879, -10.081], [-4.814, -0.917, -10.076], [-4.877, 4.67, -10.022], [-3.238, 1.88, -8.193], [-6.472, -3.744, -8.184], [-1.622, -0.921, -8.146], [-1.622, 4.671, -8.111], [-6.47, 1.868, -8.117], [-4.858, -0.938, -8.11], [-4.864, 4.673, -8.078], [-1.616, 2.784, -7.534], [-0.003, 0.01, -7.522], [-3.235, 0.023, -7.526], [-3.234, 5.634, -7.509], [-6.481, -0.004, -7.498], [-4.837, 2.786, -7.502], [-4.885, -2.81, -7.498], [-4.863, -2.805, -5.522], [-6.478, -0.0, -5.521], [-3.238, 0.005, -5.541], [-4.854, 2.801, -5.525], [0.0, 0.003, -5.539], [-1.619, 2.8, -5.547], [-3.238, 5.614, -5.527], [-6.482, -3.741, -4.906], [-1.622, 4.669, -4.912], [-4.854, -0.932, -4.91], [-6.48, 1.872, -4.909], [-1.62, -0.93, -4.911], [-3.234, 1.87, -4.906], [-4.857, 4.675, -4.912], [-6.478, -3.74, -2.929], [-1.619, 4.675, -2.929], [-4.858, -0.935, -2.929], [-6.478, 1.87, -2.929], [-1.619, -0.935, -2.929], [-3.239, 1.87, -2.929], [-4.858, 4.675, -2.929], [-4.858, -2.805, -2.296], [-6.478, 0.0, -2.296], [-3.239, 0.0, -2.296], [-4.858, 2.805, -2.296], [0.0, 0.0, -2.296], [-1.619, 2.805, -2.296], [-3.239, 5.61, -2.296], [-4.858, -2.805, -0.316], [-6.478, 0.0, -0.316], [-3.239, 0.0, -0.316], [-4.858, 2.805, -0.316], [0.0, 0.0, -0.316], [-1.619, 2.805, -0.316], [-3.239, 5.61, -0.316], [-6.478, -3.74, 0.316], [-1.619, 4.675, 0.316], [-4.858, -0.935, 0.316], [-6.478, 1.87, 0.316], [-1.619, -0.935, 0.316], [-3.239, 1.87, 0.316], [-4.858, 4.675, 0.316], [-6.478, -3.74, 2.296], [-1.619, 4.675, 2.296], [-4.858, -0.935, 2.296], [-6.478, 1.87, 2.296], [-1.619, -0.935, 2.296], [-3.239, 1.87, 2.296], [-4.858, 4.675, 2.296], [-4.858, -2.805, 2.929], [-6.478, 0.0, 2.929], [-3.239, 0.0, 2.929], [-4.858, 2.805, 2.929], [0.0, 0.0, 2.929], [-1.619, 2.805, 2.929], [-3.239, 5.61, 2.929], [-4.853, -2.811, 4.903], [-6.477, 0.006, 4.905], [-3.247, 0.007, 4.912], [-4.853, 2.805, 4.896], [0.003, -0.009, 4.898], [-1.63, 2.807, 4.908], [-3.253, 5.608, 4.903], [-6.48, -3.745, 5.5], [-1.625, 4.685, 5.514], [-4.865, -0.943, 5.524], [-6.466, 1.88, 5.532], [-1.622, -0.934, 5.512], [-3.251, 1.877, 5.549], [-4.861, 4.66, 5.545], [-4.869, 2.804, 8.298], [-6.482, 0.033, 8.106], [-1.591, 2.833, 8.072], [-3.255, -0.031, 8.086], [-1.624, -0.937, 7.487], [-4.863, 4.639, 7.523], [-6.489, -3.754, 7.468], [-1.625, 4.71, 7.491], [-4.884, -0.966, 7.508], [-3.252, 1.877, 7.537], [-6.45, 1.904, 7.503], [-4.878, -2.845, 8.125], [-3.257, 5.616, 8.124], [-0.006, -0.002, 8.124], [-1.658, 4.767, 10.766], [-4.967, -1.036, 10.721], [-3.356, 1.971, 10.371], [-4.889, -2.918, 10.109], [-3.336, 5.631, 10.106], [-6.304, 2.057, 10.697], [-8.075, 2.779, 10.085], [-1.611, 2.867, 10.049], [-6.486, 0.106, 10.086], [-3.306, -0.002, 10.076], [-4.883, 4.497, 10.669], [-6.555, -3.783, 10.884], [-1.627, -0.92, 10.819], [-4.302, 2.789, 12.636], [-6.585, 0.39, 12.781], [-3.62, -0.015, 12.599], [-1.546, 3.106, 12.879], [-6.716, 3.442, 13.096], [-2.817, 5.449, 13.167], [-5.338, -2.003, 13.249], [-1.196, 0.531, 13.035], [-5.119, 4.855, 14.616], [-4.791, 0.775, 14.738], [-1.413, 7.244, 14.702], [-0.776, 4.765, 15.058], [-3.083, 3.131, 15.128], [-2.542, -1.08, 14.902], [-6.357, -3.87, 15.29], [-2.907, 5.475, 16.451], [-5.929, 2.75, 15.953], [-2.313, 1.084, 16.492], [-5.011, -1.612, 16.007], [-4.888, 0.707, 17.483], [-1.098, 3.432, 17.339], [-5.636, 4.856, 17.429], [-1.895, 7.922, 17.235], [-3.695, 3.091, 17.808], [-7.291, 0.157, 18.737], [-2.868, -1.152, 17.674], [-6.45, -3.96, 19.043], [-5.281, -1.583, 18.934], [-2.612, 1.011, 19.285], [-6.147, 2.616, 19.022], [-3.39, 5.378, 19.243], [-5.121, 0.549, 20.444], [-1.718, 3.42, 20.116], [-5.802, 4.98, 20.4], [-2.236, 7.692, 19.899]]}}], "notes_on_the_results": {"notes": ["at electron barriers under 0.37 eV the Fermi level is inside r²SCAN's own conduction band, whose electrons may hold the barrier up"]}, "run_times": ["structure search with the learned potential PET-MAD (174 atoms): 682 s on 16 vCPUs (AMD EPYC).", "r²SCAN relaxation in our DFT code (174 atoms): 142 s on 16 vCPUs (Intel Xeon).", "r²SCAN single point in our DFT code (174 atoms): 1,554 s on 16 vCPUs (Intel Xeon)."]}